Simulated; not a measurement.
{"formula": "Tc3Ir", "space_group": "P6_3/mmc", "property": "Mössbauer parameters", "of": {"nucleus": "193Ir"}, "method": {"name": "r²SCAN", "program": "dft", "known_error": "These runs use's own PAW data, which differ from the ground state's."}, "notes": ["Spin–orbit coupling is left out, which can move the gradients at and beside Ir. In our tests it moved some heavy elements' by next to nothing, and Bi's in Bi₂Se₃ by over half."], "structure": {"cell": {"a": 5.492, "c": 4.332}, "sites": [["Tc", "6h", 0.8387, 0.6774, 0.25], ["Ir", "2c", "1/3", "2/3", 0.25]], "relaxed_in": "r²SCAN", "starting_structure": "a calculated one from the Materials Project"}, "values": {"sites": {"Ir": {"isomer_shift_mm_per_s": 1.23, "quadrupole_splitting_mm_per_s": -0.9, "Vzz_1e21_V_per_m2": -5.83, "asymmetry": 0, "Vzz_axis": "along c"}}}, "ground_state": {"method": "r²SCAN", "program": "dft", "energy_above_hull_meV_per_atom": 0, "magnetic_order": "none"}, "notes_on_the_results": {"notes": ["The parameters are for atoms at rest. Velocities are for the γ ray of 73 keV. The splitting has the sign of eQVzz, for the ground level's tabulated quadrupole moment Q of +751 mb (Stone, IAEA, INDC(NDS)-0833, 2021).", "By Löwdin's projections in the DFT code, Ir's d orbitals hold 7.87 electrons, and dxy + dx²−y² − (dxz + dyz)/2 − dz² is +0.01, with z along the axis of Vzz. These counts move charge from anions to cations, so they compare only between sites with like neighbours, and to about 0.03 electron. A positive imbalance makes Vzz more positive, but uneven p orbitals, which aren't counted, often outweigh it.", "The isomer shift is against Ir metal, from the density at the nucleus by a straight line that is fitted to the measured shifts of 7 sites. So few sites make the known error itself unsure, and five of them are complex ions, which we calculated in salts of our own choice."]}, "run_times": {"this_property": ["r²SCAN single point with electric field gradients (8 atoms, 4,275 k-points): 69 s on 4 vCPUs (Intel Xeon).", "r²SCAN single point with electric field gradients on a coarser k-mesh as a check (8 atoms, 2,160 k-points): 54 s on 4 vCPUs (Intel Xeon).", "r²SCAN single point (8 atoms, 972 k-points): 19 s on 4 vCPUs (Intel Xeon).", "Together these used 9.5 vCPU-minutes."]}}